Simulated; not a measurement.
{"formula": "Cs2PdAt2Cl4", "space_group": "I4/mmm", "property": "refractive index and optical absorption", "method": {"name": "r²SCAN with spin–orbit coupling, by independent particles, with the shift that would give HSE06's gap without the coupling, and without excitons, local fields or phonons", "program": "dft", "known_error": "In our tests it missed 15 measured gaps of compounds of Tl, Pb or Bi by 0.4 eV on average, mostly too low, and eight refractive indices were 4% too high."}, "notes": ["Each transition is smeared by 0.1 eV, which limits how well an onset is placed.", "The onsets share the error of HSE06's gap. We have no test on such crystals, and in our tests on nine compounds of Pd, Pt or Ir without moments, none an oxide, fluoride or chloride, HSE06 missed the measured gap by 0.3 eV on average, either way.", "The remaining notes are on the crystal's structure and ground state.", "Nearly all the compounds of At from which the hull is built are copies of like elements' compounds, so a missing competing phase is likelier than usual.", "Spin–orbit coupling, left out unless a result names it, is strong in At. In our r²SCAN tests it raised four astatides' formation energies by 0.2 eV per At atom, lowered KAtF₄'s by as much, and narrowed the astatides' gaps by up to 0.9 eV.", "The ground state's two gaps alone don't show whether spin–orbit coupling has inverted the bands.", "With spin–orbit coupling a gap in r²SCAN+rVV10 is usually too narrow, unless the bands are inverted, so it needn't be nearer the real one than the gap without."], "caution": "Some of these results are doubtful; see the notes after them.", "values": {"refractive_index_at_long_wavelengths": 2.61, "electronic_permittivity": 7.15, "refractive_index_at_589_nm": 2.49, "refractive_index_at_589_nm_by_polarisation": {"across c": 2.54, "along c": 2.39}, "birefringence_at_long_wavelengths": 1.266, "birefringence_at_589_nm": 0.15, "abbe_number": null, "onset_of_direct_absorption_at_1_per_μm_eV": 1.2, "onset_above_band_gap_eV": 0.31, "onset_of_direct_absorption_at_10_per_μm_eV": 1.66, "direct_absorption_at_589_nm_per_μm": 29, "efficiency_of_an_ideal_solar_cell_0.5_μm_thick_by_direct_absorption_percent": 21.5}, "structure": {"cell": {"a": 8.114, "c": 9.086}, "sites": [["Cs", "4d", 0, 0.5, 0.25], ["Pd", "2a", 0, 0, 0], ["At", "4e", 0, 0, 0.3354], ["Cl", "8h", 0.2018, 0.2018, 0]], "relaxed_in": "r²SCAN+rVV10", "starting_structure": "a guess, made by putting other elements into another crystal's structure, with its cell estimated from like compounds, by learned potentials and a fit to DFT's volumes"}, "ground_state": {"method": "r²SCAN+rVV10", "program": "dft", "energy_above_hull_meV_per_atom": 0, "magnetic_order": "none"}, "notes_on_the_results": {"notes": ["Every transition is moved up by 0.55 eV, which without the coupling would make the least direct gap 1.55 eV, as in HSE06. The coupling narrows r²SCAN's least direct gap by 0.35 eV, to 0.65 eV, which the shift makes 1.20 eV. It narrows r²SCAN's band gap by 0.46 eV, and the same change turns the 1.35 eV in HSE06 into 0.89 eV.", "The absorption at 589 nm is rough: near that height above the edge, a sum on this k-mesh without the coupling is up to 30% off the converged absorption. The absorption that is given below without the coupling is the converged one.", "All polarisations reach 1 per μm together, at 1.20 eV.", "Up to 8 eV, the mean ε₂, smoothed by 0.1 eV, has peaks of 14 at 1.8 eV, 6.7 at 2.6 eV, 3.3 at 5.5 eV and 3.0 at 7.5 eV.", "Light of 589 nm lies above the direct gap, so the index there is the real part of a complex one, which we haven't tested and which can change fast with the wavelength. The mean index doesn't rise from 656 nm to 486, where it is 3.00 and 2.37, so it has no Abbe number.", "The mean indices, the absorption, its onsets and the efficiency are from n and k averaged over the three principal polarisations, whose permittivities are the eigenvalues of the complex tensor. The electronic permittivity is the mean of those eigenvalues in the static limit, and so needn't be the mean index squared. At 589 nm the three polarisations have indices of 2.39, 2.54 and 2.54, and coefficients 4πk/λ of 82, 2.0 and 2.0 per μm. Where the polarisations differ much, a real film or powder can be far from their mean, depending on its grains' size and orientation. Strong transitions at lower photon energies push at least one polarisation's ε₁ near or below zero there. Local fields and those transitions' lifetimes would move and weaken that resonance, so the values at this wavelength are only rough.", "Sunlight (AM1.5G) offers 52.1 mA/cm² above the band gap of 0.89 eV, of which a film 500 nm thick on a mirror, with no reflection at its front, absorbs 39.0 by direct transitions. With only the radiative loss of a perfect absorber with that gap, a film's efficiency would be 21.5%. With so indirect a gap a real film also absorbs with a phonon's help, as silicon does, and could be far more efficient.", "Without the coupling, by the same functional and shift, absorption would reach 1 per μm at 1.63 eV, which is 0.28 eV above its band gap of 1.35 eV; the spread between polarisations would be 0.09 eV; at 589 nm the absorption would be 42 per μm and the index 3.18; a film's efficiency would be 24.0%.", "The remaining notes are on the crystal's structure and ground state.", "In our tests on compounds of Rh, Ir, Pd, Pt or Au with oxygen or a halogen, so narrow a gap in r²SCAN+rVV10 was typically 45 to 65% narrower than HSE06's, which may itself be too wide."]}, "run_times": {"this_property": ["r²SCAN single point, 2 runs (9 atoms): 12 s (32 k-points) and 17 s (5×5×5 k-mesh) on 4 vCPUs (Intel Xeon).", "r²SCAN single point with band energies, 2 runs (9 atoms, 72 k-points): 16 s (bands at 10 k-points) and 39 s (bands at 57 k-points) on 4 vCPUs (Intel Xeon).", "HSE06 single point with band energies (9 atoms, 75 k-points, bands at 5 k-points): 56 s on 16 vCPUs (Intel Xeon).", "r²SCAN+SOC single point with band energies (9 atoms, 75 k-points, with a search for the band edges over many further k-points): 2.5 min on 16 vCPUs (Intel Xeon).", "r²SCAN+SOC ground state and band symmetries (9 atoms, 4×4×4 k-mesh): 84 s on 16 vCPUs (Intel Xeon).", "r²SCAN+SOC single point with independent-particle optics (9 atoms, 6×6×6 k-mesh, 18×18×18 k-mesh for the optics, 114 empty bands): 30 min on 32 vCPUs (Intel Xeon).", "r²SCAN single point with independent-particle optics (9 atoms, 6×6×6 k-mesh, 18×18×18 k-mesh for the optics, 57 empty bands): 5.5 min on 16 vCPUs (Intel Xeon).", "r²SCAN single point with independent-particle optics (9 atoms, 5×5×5 k-mesh, 57 empty bands, k·p interpolation between the k-points): 14 min on 4 vCPUs (Intel Xeon).", "Together these used 20 vCPU-hours."]}}